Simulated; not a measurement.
{"title": "The resistivity that dilute Sb adds to Rh", "method": "Plane-wave PAW DFT in our DFT code, at 570 eV with a Fermi–Dirac smearing of 0.1 eV. In a small cell of 64 sites, r²SCAN relaxed each defect from one or more shaken starts with no symmetry, and the lowest end was searched for lower electronic and magnetic states in each functional but LAK, which is run without spin, and only where r²SCAN finds no moment. A moment that gains under 0.01 eV is dropped. That form, and up to two within 0.2 eV of it, were then relaxed with their symmetry held in a large cell of 216 sites at the crystal's own lattice, which chose between them. The resistivity is that of a lone defect in the infinite metal, to all orders in the large cell's self-consistent potential (on 4×4×4 k-points), and is averaged over its equivalent sites and orientations. One at.% is one defect for each 100 of the crystal's atoms. PBEsol, RPBE and LAK take the same structure, scaled to their own volume of the crystal. It's the cold, dilute limit, with no phonons, clusters or Kondo effect, and with no spin–orbit coupling unless that is named.", "our tests": "In our r²SCAN tests on about ten symmetric defects in six good metals, a denser mesh or a smearing of 0.04 eV changed the resistivity by at most 2%, and a cell of half the size by at most 4% (or 5% for one very weak scatterer). On 28 impurities' places, about twice as many fresh starts of the same kinds found nothing lower by more than about 0.01 eV, but other kinds of start often did. The functionals' spread is no bound on the error. Where H, B, C, N, O, F, P, S, Cl or Ar stands for a host atom, it was also searched from farther off that site. That found a lower form or pair at about one site in five, as their records say. Other guests had that search only in a few roomy hosts. About 600 of the searched sites also had a wider search in VASP, which led to a still lower form or pair at about 4% of them, so some of the rest probably have one too.", "lab check": "This method passed its lab check on elemental metals. The main method differed from the measured residual resistivities of 67 solutes and vacancies, in 12 elemental metals, by 30% on average, where our limit for passing is 35%. The 6 vacancies were off by a factor of 1.6 on average (5 too high), and the 12 solutes in cobalt by a factor of 1.6 on average (11 too low). The worst was a magnetic solute, too low by a factor of 4.9 in r²SCAN, but within a quarter in three other functionals. The main method differed from 6 less certain values, among them Ru's only two, by a factor of 2.3 on average. We found no measurement for Rh, Ir or a compound.", "host": {"formula": "Rh", "structure": "fcc", "space group": "Fm-3m (225)", "a, b and c in r²SCAN, Å": [3.802, 3.802, 3.802]}, "defects": [{"defect": "Sb on the Rh site", "the added resistivity in the dilute limit, in µΩ·cm per at.%, as a mean over directions": {"r²SCAN": 3.47, "PBEsol": 3.53, "RPBE": 3.55, "LAK": 3.45}, "the methods' range, as % of their mean": 3, "that resistivity from the small cell, in r²SCAN": {"relaxed": 3.47, "with the host's atoms left on their sites": 3.37}, "the relaxed defect, in r²SCAN": {"nearest atoms' distances from it, Å (and those of their sites in the perfect crystal)": ["12 Rh at 2.73 (2.69)"], "largest move of a host atom, Å": 0.04, "swelling of the crystal at a fixed number of sites, Å³, from the stress": 5.7, "Bader charge, e": 0.72}, "search": {"starts": 1}}], "series": ["The resistivity of Sb in place of an atom in conductors for wiring", "The resistivity of foreign atoms on the Rh site of Rh"], "structures, in r²SCAN": {"crystal": {"primitive vectors, Å": [[0.0, 1.9011, 1.9011], [1.9011, 0.0, 1.9011], [1.9011, 1.9011, 0.0]], "atoms, Å": ["Rh 0 0 0"], "supercell, in primitive vectors": [[6, 0, 0], [0, 6, 0], [0, 0, 6]]}, "Sb on the Rh site": {"place in the crystal, Å": [0.0, 0.0, 0.0], "nearest atoms, from there": ["Sb 0 0 0", "Rh 1.929 1.929 0", "Rh -1.929 -1.929 0", "Rh 1.929 0 1.929", "Rh 0 -1.929 1.929", "Rh -1.929 0 -1.929", "Rh 0 1.929 -1.929", "Rh 0 1.929 1.929", "Rh -1.929 0 1.929", "Rh -1.929 1.929 0", "Rh 0 -1.929 -1.929", "Rh 1.929 0 -1.929", "Rh 1.929 -1.929 0", "Rh 0 0 3.806", "Rh 0 3.806 0", "Rh -3.806 0 0", "Rh 3.806 0 0", "Rh 0 -3.806 0", "Rh 0 0 -3.806"]}}, "run_times": ["r²SCAN relaxation of the perfect crystal in our DFT code (1 atoms): 4 s on 8 vCPUs (AMD EPYC).", "r²SCAN relaxations from several starts, without symmetry, in our DFT code (64 atoms): 1,274 s on 16 vCPUs (AMD EPYC).", "r²SCAN search for lower electronic states in our DFT code (64 atoms): 1,858 s on 16 vCPUs (AMD EPYC).", "PBEsol stresses of the perfect crystal, for its volume, in our DFT code (1 atoms): 6 s on 8 vCPUs (AMD EPYC).", "PBEsol search for lower electronic states in our DFT code (64 atoms): 455 s on 16 vCPUs (Intel Xeon).", "RPBE stresses of the perfect crystal, for its volume, in our DFT code (1 atoms): 6 s on 8 vCPUs (AMD EPYC).", "RPBE search for lower electronic states in our DFT code (64 atoms): 210 s on 16 vCPUs (Intel Xeon).", "r²SCAN relaxation in our DFT code (216 atoms): 95 s on 16 vCPUs (AMD EPYC).", "r²SCAN residual resistivity in our DFT code, 3 runs (64 to 216 atoms): 119 to 436 s each on 16 vCPUs (AMD EPYC, Intel Xeon).", "PBEsol residual resistivity in our DFT code (216 atoms): 610 s on 16 vCPUs (AMD EPYC).", "RPBE residual resistivity in our DFT code (216 atoms): 306 s on 16 vCPUs (AMD EPYC).", "LAK stresses of the perfect crystal, for its volume, in our DFT code (1 atoms): 7 s on 8 vCPUs (AMD EPYC).", "LAK residual resistivity in our DFT code (216 atoms): 1,139 s on 16 vCPUs (Intel Xeon).", "r²SCAN single point on the perfect supercell in our DFT code, 2 runs (64 to 216 atoms): 8 to 53 s each on 16 vCPUs (AMD EPYC).", "PBEsol single point on the perfect supercell in our DFT code (216 atoms): 42 s on 16 vCPUs (AMD EPYC).", "RPBE single point on the perfect supercell in our DFT code (216 atoms): 40 s on 16 vCPUs (AMD EPYC).", "r²SCAN stresses of the perfect crystal, for its volume, in our DFT code (1 atoms): 9 s on 8 vCPUs (AMD EPYC)."]}